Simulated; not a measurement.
{"formula": "C10H10MnN8O6", "space_group": "P-1", "property": "magnetic ground state among collinear orders", "method": {"name": "r²SCAN+rVV10", "program": "dft", "known_error": "On insulators without a U in our tests, it told rightly whether a magnet has a net moment or is an antiferromagnet in 124 of 135, missed measured ordered moments by 0.4 μB on average, and gave an order to 9 of 22 that really have none. Its competing phases and elements may have used any of our builds. Put on one zero, their energies agreed within 0.13 meV per atom in nine of ten, but about one magnetic run in fifty ended in another state."}, "notes": ["The moments are spins alone, and a site's is that within a sphere whose radius is about 0.4 of its atom's shortest bond.", "Without a U, the gap in r²SCAN+rVV10 of a compound with moments on an open d shell can be several times too narrow."], "caution": "Some of these results are doubtful; see the notes after them.", "structure": {"cell": {"a": 4.802, "b": 8.267, "c": 9.191, "alpha": 73.92, "beta": 91.15, "gamma": 76.42}, "sites": [["Mn", "1a", 0, 0, 0], ["C", "2i", 0.1219, 0.2728, 0.1259], ["C", "2i", 0.1276, 0.4472, 0.3028], ["C", "2i", 0.1326, 0.771, 0.6436], ["C", "2i", 0.2074, 0.4034, 0.1685], ["C", "2i", 0.3068, 0.9728, 0.6674], ["O", "2i", 0.1751, 0.2189, 0.011], ["O", "2i", 0.2039, 0.5639, 0.3453], ["O", "2i", 0.365, 0.819, 0.1468], ["N", "2i", 0.0452, 0.6435, 0.6062], ["N", "2i", 0.0512, 0.8085, 0.773], ["N", "2i", 0.1642, 0.9398, 0.7898], ["N", "2i", 0.2947, 0.873, 0.5738], ["H", "2i", 0.1082, 0.612, 0.5075], ["H", "2i", 0.3223, 0.717, 0.2203], ["H", "2i", 0.3393, 0.4758, 0.097], ["H", "2i", 0.4265, 0.0712, 0.6457], ["H", "2i", 0.4641, 0.2196, 0.9032]], "relaxed_in": "r²SCAN+rVV10", "starting_structure": "a measured one from the Crystallography Open Database"}, "values": {"magnetic_order": "ferromagnetic", "kind_of_order_is_decided_in_this_method": false, "net_moment_μB_per_formula_unit": 5.0, "magnetisation_T": 0.17, "site_moments_μB": {"Mn": 4.23}, "list_of_orders": [{"order": "spins opposed in all of the Mn–Mn pairs at 4.80 Å, all at 8.27 Å and all at 9.19 Å", "energy_meV_per_magnetic_atom": -0.1}, {"order": "spins opposed in all of the Mn–Mn pairs at 4.80 Å, all at 8.27 Å and none at 9.19 Å", "energy_meV_per_magnetic_atom": -0.1}, {"order": "spins opposed in all of the Mn–Mn pairs at 4.80 Å, none at 8.27 Å and all at 9.19 Å", "energy_meV_per_magnetic_atom": -0.1}, {"order": "spins opposed in all of the Mn–Mn pairs at 4.80 Å, none at 8.27 Å and none at 9.19 Å", "energy_meV_per_magnetic_atom": -0.1}, {"order": "parallel spins", "energy_meV_per_magnetic_atom": 0}]}, "ground_state": {"method": "r²SCAN+rVV10", "program": "dft", "energy_above_hull_meV_per_atom": 162}, "notes_on_the_results": {"notes": ["By their coarse meshes of k-points, the list's energies can be several meV off.", "The lowest orders that were compared lie within 1 meV per magnetic atom of each other, so in this method the crystal would order only below about 10 K, if at all, unless other pairs of spins couple more strongly.", "Its volume ends 5% smaller than in the measured structure from which it began. The calculation leaves out thermal and zero-point expansion.", "The magnetic order is undecided, since the lowest states are too close to rank with confidence. One of them has opposed spins and no net moment, and the values are for another.", "No state is clearly lower than this one, of those found from eight collinear starts. The list's distances and energies, per Mn, are from rougher runs with fewer k-points, on the structure relaxed from parallel spins. With the full k-points, and relaxed only where that promised a gain, the best other state lies 0.1 meV per Mn lower. That is so slight that parallel spins are shown by convention. The gap depends on the order: in r²SCAN+rVV10 and on the same k-points, another state, with opposed spins and no net moment, has a gap that is 0.05 eV wider. The list leaves out further states, from 0.0 up.", "Holding a net 1 μB per Mn in place of 5 costs 1.9 eV with no atom moved, so that wasn't relaxed. Holding a net 3 μB per Mn in place of 5 costs 1.7 eV with no atom moved, so that wasn't relaxed."]}}